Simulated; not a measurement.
{"formula": "NiPd2Pt", "space_group": "P4/mmm", "property": "magnetocrystalline anisotropy and orbital moments", "method": {"name": "r²SCAN with spin–orbit coupling, in the projected form, by second variation, summed by tetrahedra", "program": "dft", "known_error": "On 20 ferromagnetic metals in our tests, given their measured structures and orders, it had the measured easy direction for 16 and the anisotropy constant within a factor of two for 10, but another order can reverse its sign. r²SCAN has no unique form for spins that can tilt. On 60 random magnets with small cells, in the DFT code but with smearing, older PAW data and coarser k-meshes, the spin–orbit part in its multicollinear form, which we trust less, differed from the projected form's by a median of 21%, and had the other sign for 6. In the projected form, second variation came within 10% of self-consistent runs for 56 of the 58 of those that had both."}, "notes": ["The anisotropy field is 2K/M, the magnetic hardness is √(K/μ₀M²), and the bound on the energy product is for a coercivity as large as that field.", "With so heavy an element, second variation can be a third off a self-consistent result.", "The anisotropy is for 0 K, and includes the dipolar energy. We haven't tested the orbital moments against measurements.", "The remaining notes are on the crystal's structure and ground state.", "r²SCAN can give a metal moments that are too large, or that the real one lacks, and can choose the wrong order."], "caution": "The crystal's structure or ground state is in some doubt; see the notes after the results.", "values": {"anisotropy_constant_MJ_per_m3": 3.21, "anisotropy_energy_meV_per_magnetic_atom": 1.1, "easy_axis": "c", "direction_is_clear_of_the_k_point_error": true, "anisotropy_field_T": 20, "magnetic_hardness_parameter": 5.08, "bound_on_the_energy_product_kJ_per_m3": 31, "spin_magnetisation_T": 0.4, "orbital_moments_μB": {"spins along c": {"Ni": 0.082, "Pd": 0.023, "Pt": 0.047}, "spins along a": {"Ni": 0.082, "Pd": 0.018, "Pt": 0.079}}}, "structure": {"cell": {"a": 2.744, "c": 7.448}, "sites": [["Ni", "1a", 0, 0, 0], ["Pd", "2h", 0.5, 0.5, 0.2271], ["Pt", "1b", 0, 0, 0.5]], "relaxed_in": "r²SCAN", "starting_structure": "a calculated one from the Alexandria database"}, "ground_state": {"method": "r²SCAN", "program": "dft", "energy_above_hull_meV_per_atom": 42, "magnetic_order": "ferromagnetic"}, "notes_on_the_results": {"notes": ["Spin–orbit coupling is added to the collinear state by second variation. In r²SCAN the spin moments within atomic spheres are Ni 1.12, Pd 0.35, Pt 0.20 μB. The magnetic atoms are taken to be those of Ni.", "The easy axis is c. Spins at right angles to it, along a, cost 1.12 meV per magnetic atom more, so K = 3.21 MJ/m³, to within about 0.16 from the k-points and how they are summed.", "In meV per magnetic atom, the energy along a less that along c is made of +1.02 from spin–orbit coupling in second variation with smearing, +0.11 from removing the smearing and −0.01 from the dipolar fields between the atoms (without a sample's shape). Half the change in each element's spin–orbit energy is Ni +0.02, Pd −0.36, Pt +1.11. That splits what two elements cause together equally between them, and would add up to the first part if second order were exact.", "Orbital moments are means over a site's atoms, projected on orthogonalised (Löwdin) atomic orbitals, in second variation, and positive where parallel to the atom's spin.", "The dipolar part is summed over the spin density of the run without spin–orbit coupling. It leaves out each atom's field on itself, taking an atom to be all the points that lie nearest to it.", "In its projected form, r²SCAN sees the spin density only along the direction that is being tested, so a tilt of the spins away from that direction has no exchange field.", "The finest k-mesh has 26,460 points. The directions' energies are summed on it by tetrahedra, which have no smearing but converge more slowly with the k-mesh. The density, the spin and orbital moments and the elements' shares have a Gaussian smearing of 0.1 eV. The PAW data and the cutoff, of 627 eV, are the defaults of the DFT code.", "The remaining notes are on the crystal's structure and ground state.", "The crystal lies 42 meV per atom above another structure of this formula, one built by analogy with a form of CoPd₂Pt, in space group P4mm."]}, "run_times": {"this_property": ["r²SCAN single point (4 atoms, 980 k-points, spin-polarised): 50 s on 4 vCPUs (Intel Xeon).", "NumPy and SciPy, dipolar sum over the spin density: 2 s on 4 vCPUs (Intel Xeon).", "r²SCAN single point with force-theorem magnetic anisotropy, continued from the converged state, 2 runs (4 atoms, 980 k-points, spin-polarised): 5.6 min (7,840-point k-mesh for the non-self-consistent bands) and 11 min (26,460-point k-mesh for the non-self-consistent bands) on 4 vCPUs (Intel Xeon).", "Together these used 70 vCPU-minutes."]}}